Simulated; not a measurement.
{"formula": "Na2HTeSO5F3", "space_group": "P2_1/c", "property": "band gap", "method": {"name": "HSE06, without phonons or spin–orbit coupling, but for the values that name the coupling", "program": "dft", "known_error": "In our tests on crystals other than halides to which it gave 4 to 6 eV, HSE06 missed 14 measured band gaps by 0.4 eV on average, nearly always too narrow, and 28 edges of absorption by as much, either way."}, "notes": ["The change that spin–orbit coupling makes to the gap is from HSE06 made self-consistent with it."], "structure": {"cell": {"a": 8.102, "b": 7.584, "c": 10.657, "beta": 88.85}, "sites": [["Na", "4e", 0.0722, -0.018, 0.2468], ["Na", "4e", 0.268, 0.7036, 0.0275], ["H", "4e", 0.4398, 0.13, 0.0764], ["Te", "4e", 0.3994, 0.0583, 0.786], ["S", "4e", 0.1339, 0.2387, 0.4957], ["O", "4e", -0.0071, 0.1906, 0.9277], ["O", "4e", 0.1046, 0.2631, 0.1322], ["O", "4e", 0.1799, 0.0642, 0.4468], ["O", "4e", 0.2801, 0.1344, 0.9742], ["O", "4e", 0.4506, 0.644, 0.3853], ["F", "4e", 0.199, 0.5826, 0.258], ["F", "4e", 0.3554, 0.6, 0.6831], ["F", "4e", 0.477, 0.5644, 0.1351]], "relaxed_in": "r²SCAN", "starting_structure": "a calculated one from the Materials Project"}, "values": {"band_gap_eV": 5.57, "gap_type": "direct", "valence_top_at": "Γ", "conduction_bottom_at": "Γ", "least_direct_gap_eV": 5.57, "band_gap_with_spin_orbit_eV": 5.49, "least_direct_gap_with_spin_orbit_eV": 5.49}, "ground_state": {"method": "r²SCAN", "program": "dft", "energy_above_hull_meV_per_atom": 4, "band_gap_eV": 4.53, "band_gap_with_spin_orbit_eV": 4.45, "magnetic_order": "none"}, "run_times": {"this_property": ["HSE06 single point with band energies, 2 runs (52 atoms, 8 k-points): 30 s (bands at 1 k-point) and 43 s (bands at 6 k-points) on 16 vCPUs (AMD EPYC).", "HSE06+SOC single point with band energies (52 atoms, 8 k-points, bands at 1 k-point): 2.4 min on 32 vCPUs (AMD EPYC).", "Together these used 95 vCPU-minutes."]}}